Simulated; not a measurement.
{"material": "amorphous Zn₄₉Ga₂₅Zr₂₀In₆ oxide", "nominal_atomic_percent": {"Ga": 10.62, "In": 2.55, "O": 57.54, "Zn": 20.81, "Zr": 8.49}, "how_its_cells_were_made": "The learned potential PET-MAD-S 1.6 cooled 6 melts of about 99 atoms (starting temperature 3000 to 4100 K) at 66 to 90 K/ps, with its pressure corrected to DFT's, to 45% of their starting temperature, and then to 300 K in a few ps. VASP, in r²SCAN+rVV10 without spin, then relaxed each glass's atoms and volume at 0 K. Springs kept the hot anions from pairing. So fast a quench leaves more disorder than a real glass has, and the composition may really crystallise or unmix.", "cell": "Number 1 of 6. One cell's values scatter about the glass's.", "atoms_in_the_cell": {"Ga": 11, "In": 3, "O": 58, "Zn": 21, "Zr": 8}, "structure": {"method": "A learned potential's quench, last relaxed in r²SCAN+rVV10 by our DFT code.", "cubic_cell_side_angstrom": 10.858, "positions_angstrom": {"Ga": [[4.37, 2.37, 7.77], [2.21, 5.96, 1.1], [1.04, 4.82, 3.89], [1.8, 2.78, 1.55], [0.06, 9.42, 7.03], [4.51, 2.69, 0.09], [7.52, 5.75, 7.64], [9.65, 1.5, 0.34], [10.71, 9.66, 0.17], [8.18, 10.16, 2.26], [1.86, 9.75, 4.4]], "In": [[7.49, 3.91, 0.12], [3.23, 5.37, 6.9], [10.62, 7.86, 3.03]], "O": [[5.85, 9.49, 6.2], [1.85, 5.93, 5.18], [1.74, 3.23, 3.34], [4.65, 6.55, 8.05], [0.75, 5.88, 2.38], [7.46, 8.91, 1.02], [3.06, 8.91, 5.5], [9.22, 6.88, 1.84], [1.64, 4.27, 0.48], [0.36, 1.69, 1.3], [8.54, 1.07, 1.75], [4.47, 6.04, 5.28], [10.39, 4.54, 4.88], [6.93, 4.5, 6.33], [6.34, 10.67, 2.68], [6.93, 2.67, 4.04], [1.78, 8.31, 3.23], [6.95, 4.33, 8.95], [9.9, 5.46, 10.13], [1.26, 10.4, 7.96], [7.24, 7.09, 9.07], [2.03, 6.95, 10.45], [4.01, 3.47, 6.01], [9.35, 2.62, 7.31], [4.39, 3.24, 3.49], [3.72, 3.97, 8.49], [4.24, 9.81, 0.49], [9.35, 5.4, 7.49], [6.14, 2.52, 0.98], [8.83, 4.04, 1.9], [4.04, 9.19, 8.65], [3.37, 1.83, 1.3], [6.29, 5.46, 3.33], [4.44, 1.59, 9.51], [9.04, 2.82, 10.14], [6.04, 1.76, 7.25], [4.52, 0.79, 4.38], [0.87, 2.64, 9.02], [2.03, 0.4, 3.34], [6.95, 5.85, 0.71], [9.76, 1.49, 4.26], [3.52, 6.2, 2.32], [0.24, 9.91, 5.22], [9.69, 0.04, 10.1], [1.33, 2.25, 5.9], [8.19, 9.53, 4.11], [5.05, 8.29, 3.26], [0.35, 7.7, 7.52], [1.61, 9.83, 0.24], [9.96, 8.2, 10.21], [9.09, 9.86, 6.98], [6.66, 9.79, 9.04], [7.14, 7.24, 6.55], [10.14, 9.74, 2.05], [4.46, 4.54, 0.16], [1.17, 5.15, 7.9], [9.95, 7.31, 4.93], [3.42, 0.99, 6.85]], "Zn": [[8.39, 8.23, 5.61], [0.36, 6.88, 9.36], [5.04, 10.64, 9.71], [2.77, 10.77, 1.43], [10.28, 5.12, 1.13], [8.44, 10.3, 8.78], [9.25, 10.8, 5.23], [7.97, 5.71, 2.64], [5.58, 9.13, 1.59], [5.32, 0.43, 6.14], [6.13, 9.47, 4.32], [3.0, 9.88, 7.21], [1.41, 1.41, 7.65], [5.16, 5.21, 9.31], [10.35, 2.75, 5.64], [2.91, 8.7, 10.19], [0.08, 0.64, 2.95], [5.21, 5.45, 1.72], [8.65, 2.58, 3.12], [2.09, 4.09, 9.45], [7.47, 2.93, 7.36]], "Zr": [[5.86, 8.27, 7.86], [5.65, 1.75, 2.88], [3.53, 7.34, 4.08], [8.2, 7.36, 10.83], [10.15, 3.83, 8.73], [3.0, 2.13, 4.76], [10.82, 6.09, 6.3], [5.65, 4.35, 4.83]]}}, "density": {"method": "The volume that VASP's r²SCAN+rVV10 gave after the learned potential's quench.", "known_error": "It was 4% from the measured density (root mean square) in 45 oxide glasses and dense films.", "g_per_cm3": 5.37}, "thermal_conductivity": {"method": "Calculated by the harmonic theory of Allen and Feldman, in r²SCAN+rVV10 without spin, by our plane-wave PAW DFT code. That relaxed the cell's atoms again at its volume, to 0.003 eV/Å, and found its force constants by perturbation theory, at 500 eV and Γ. They were interpolated to 4×4×4 wavevectors, with the long-ranged forces of the Born charges. A mode's diffusivity sums its couplings to the others by the heat flux, and we gave that sum's delta function a Gaussian's standard deviation of 0.99 meV, which is four spacings of the lower half of the modes. The modes have Bose–Einstein statistics, and the structure is frozen at every temperature. Anharmonicity, the long free paths of sound waves, any electrons' heat and a film's interfaces are left out.", "known_error": "It usually reads low, and it failed its check on films. For about 55 bulk oxide glasses at room temperature, it gave a median 0.8 of the measured value, and 0.65 to 1.1 for eight in ten. About a quarter of those were measured as diffusivities, which we multiplied by our own heat capacities. For 19 oxide and nitride films the median was 0.8 too, but that range was 0.5 to 1.6, and it predicted the changes between one laboratory's films no better than assuming none. In–Zn and In–Ga–Zn oxides read 0.45 to 0.75, and no oxide of Hf or Zr could be checked. Other temperatures are nearly unchecked, and the cold values can be much lower still, as Si₃N₄'s was at 100 K.", "at_300_k_w_per_m_k": 0.829, "along_x_y_and_z_at_300_k_w_per_m_k": [0.838, 0.808, 0.841], "by_temperature_w_per_m_k": {"100 K": 0.481, "150 K": 0.623, "200 K": 0.718, "250 K": 0.783, "300 K": 0.829, "400 K": 0.885, "500 K": 0.915, "600 K": 0.933}}, "dielectric_response": {"method": "Perturbation theory in r²SCAN+rVV10 by our DFT code, on a shifted 2×2×2 mesh, with the ions' part from the harmonic modes at Γ. One soft mode can dominate that part in a cell.", "known_error": "These weren't themselves checked against measurements. In 356 oxide cells both constants were a median 2% above those of a method in VASP, whose static constant erred by about 25% against measured oxides. That one was 1.6 to 1.8 times too high for five of nine films with much La or Zr, and only 0.4 to 0.6 of the four highest measured constants, those of Nb₂O₅, SrTa₂O₆, LaLuO₃ and a bismuth borate.", "electronic_dielectric_constant": 3.94, "static_dielectric_constant": 14.8, "mean_born_charges_e": {"Ga": 2.89, "In": 3.32, "O": -2.15, "Zn": 2.11, "Zr": 4.86}}, "run_times": ["r²SCAN+rVV10 relaxation, perturbation theory with a field and Allen–Feldman sums in our DFT code (101 atoms): 687 s on 16 vCPUs (AMD EPYC)."]}